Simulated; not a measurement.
{"formula": "NaScO2", "space_group": "R-3m", "property": "lattice thermal conductivity", "of": {"temperature_K": 300}, "method": {"name": "the phonons' Boltzmann equation with three-phonon, four-phonon and isotope scattering, and wave-like tunnelling between branches, on forces from r²SCAN", "program": "The DFT code, phono3py 4.13 and FourPhonon 1.3, with our own scripts for the force constants", "known_error": "In our test of r²SCAN near 300 K on 44 crystals that are bonded in three dimensions, it lay typically 13% above single crystals' measured values and 50% above polycrystals', and one in ten was off by a factor of 2."}, "notes": ["The crystal is taken as perfectly ordered, and any mixing of its elements on one kind of site, as in a solid solution, would usually lower the conductivity, and greatly if their masses differ widely.", "The conductivity is a mean over directions, for the perfect lattice as it is at 0 K, whether or not that survives to this temperature.", "The force constants were fitted to the forces in 108 randomly displaced supercells, with Born charges found by perturbation theory with r²SCAN.", "The strongest bonds set the cubic forces' share, which says little of a loosely held atom.", "The carriers' medians are weighted by the heat that each mode carries, and that of the free path needn't be the product of the other two. These medians follow whichever modes still carry the heat, so more scattering can raise them.", "The carriers' speed along a direction is only its part that way, and the figures that name no direction are of the mean.", "Branches are counted from the lowest at each wavevector.", "The phonons' mesh has 3,969 wavevectors, and a listed mode's share of the heat is that of all its equivalent wavevectors together. The modes nearest Γ also stand for the longer waves that the mesh misses, so their shares, and those of the lowest frequencies, depend on the mesh.", "Tunnelling between branches is in the conductivity, and is left out of the shares of the heat and of the medians.", "The grains' walls are taken to scatter every phonon. The values by axis within one grain have the bulk crystal's tunnelling.", "Wavevectors q are in the reciprocal axes of the conventional cell.", "The remaining notes are on the crystal's structure and ground state.", "The gap in r²SCAN is typically 20 to 30% too narrow, by our tests."], "caution": "The crystal's structure or ground state is in some doubt; see the notes after the results.", "values": {"conductivity_W_per_m_K": 13, "conductivity_by_axis_W_per_m_K": {"a": 15, "b": 15, "c": 6.9}, "isotopically_pure_conductivity_W_per_m_K": 13, "conductivity_in_100_nm_grains_W_per_m_K": 9.5, "conductivity_by_axis_within_one_100_nm_grain_W_per_m_K": {"a": 12, "b": 12, "c": 4.6}, "frequency_below_which_heat_is_carried_in_100_nm_grains_cm-1": {"50%": 169, "90%": 340}, "percent_of_heat_by_the_lowest_three_branches_in_100_nm_grains": 60, "lattice_thermal_diffusivity_mm2_per_s": 4.4, "isochoric_heat_capacity_MJ_per_m3_K": 2.85, "heat_carriers": {"median_free_path_nm": 16, "median_speed_km_per_s": 4.4, "median_lifetime_ps": 3.5, "percent_of_heat_capacity_that_carries_half_the_heat": 2.9}, "heat_carriers_along_the_best_direction": {"median_speed_km_per_s": 3.3, "median_lifetime_ps": 2.9, "percent_of_heat_capacity_that_carries_half_the_heat": 2.2}, "heat_carriers_along_the_worst_direction": {"median_speed_km_per_s": 3.3, "median_lifetime_ps": 7.1, "percent_of_heat_capacity_that_carries_half_the_heat": 0.4}, "frequency_below_which_heat_is_carried_cm-1": {"50%": 137, "90%": 314}, "percent_of_heat_by_frequency_cm-1": {"0 to 50": 12, "50 to 100": 21, "100 to 150": 21, "150 to 200": 14, "200 to 250": 12, "250 to 300": 7, "300 to 350": 5, "350 to 400": 2, "400 to 450": 2, "over 450": 3}, "percent_of_heat_by_branch": {"1": 16, "2": 30, "3": 22, "4": 8, "5": 11, "6": 4, "7 to 12": 8}, "modes_that_carry_the_most_heat": [{"branch": 3, "at": "q = (1/21, 0, 0)", "equivalent_wavevectors": 6, "frequency_cm-1": 52, "speed_km_per_s": 8.8, "lifetime_ps": 29, "percent_of_heat": 4.1}, {"branch": 2, "at": "q = (1/21, 0, 0)", "equivalent_wavevectors": 6, "frequency_cm-1": 32, "speed_km_per_s": 5.4, "lifetime_ps": 63, "percent_of_heat": 3.4}, {"branch": 2, "at": "q = (1/21, 0, 1/3)", "equivalent_wavevectors": 6, "frequency_cm-1": 46, "speed_km_per_s": 5.0, "lifetime_ps": 48, "percent_of_heat": 2.2}, {"branch": 2, "at": "q = (0, 1/21, 1/3)", "equivalent_wavevectors": 6, "frequency_cm-1": 46, "speed_km_per_s": 5.0, "lifetime_ps": 41, "percent_of_heat": 1.9}, {"branch": 1, "at": "q = (1/21, 0, 1/3)", "equivalent_wavevectors": 6, "frequency_cm-1": 44, "speed_km_per_s": 4.9, "lifetime_ps": 34, "percent_of_heat": 1.5}, {"branch": 3, "at": "q = (0, 1/21, 1/3)", "equivalent_wavevectors": 6, "frequency_cm-1": 66, "speed_km_per_s": 7.6, "lifetime_ps": 12, "percent_of_heat": 1.3}, {"branch": 3, "at": "q = (0, 0, 1/3)", "equivalent_wavevectors": 2, "frequency_cm-1": 49, "speed_km_per_s": 7.1, "lifetime_ps": 31, "percent_of_heat": 1.3}, {"branch": 3, "at": "q = (1/21, 1/21, 0)", "equivalent_wavevectors": 6, "frequency_cm-1": 88, "speed_km_per_s": 8.4, "lifetime_ps": 12, "percent_of_heat": 1.2}], "heat_capacity_weighted_anharmonic_linewidth_percent_of_frequency": 1.7, "cubic_forces_at_classical_thermal_displacements_percent_of_harmonic": 16, "four_phonon_percent_of_heat_carrying_phonons_scattering": 9, "tunnelling_percent_of_conductivity": 2}, "structure": {"cell": {"a": 3.156, "c": 16.187}, "sites": [["Na", "3a", 0, 0, 0], ["Sc", "3b", 0, 0, 0.5], ["O", "6c", 0, 0, 0.2349]], "relaxed_in": "r²SCAN", "starting_structure": "a measured one from the Crystallography Open Database"}, "ground_state": {"method": "r²SCAN", "program": "dft", "energy_above_hull_meV_per_atom": 0, "magnetic_order": "none"}, "notes_on_the_results": {"notes": ["The conductivity would be 11% higher without four-phonon scattering, and 4% lower in the relaxation-time approximation.", "Our own correction for the longest sound waves, which phono3py's mesh samples poorly, gives 7% of the conductivity.", "By the fitted force constants, the lowest optical mode at Γ is 172 cm⁻¹, moving the atoms mostly perpendicular to c, with 74% of its kinetic energy on Na and 24% on Sc; and the lowest mode of the waves that double the cell, at q = (0, 0, 3/2), is 89 cm⁻¹, moving the atoms mostly perpendicular to c, with 67% of its kinetic energy on Sc and 33% on O.", "A separate calculation of its harmonic spectrum, by frozen waves, found no imaginary mode at its own wavevectors.", "The remaining notes are on the crystal's structure and ground state.", "Learned potentials relaxed some other structures of this formula and put them higher, and DFT didn't calculate them, so one may still be lower."]}, "run_times": {"this_property": ["Drawing of randomly displaced supercells: 1 s on 4 vCPUs (AMD EPYC).", "r²SCAN single point, 112 runs: from 5 s (16 atoms, 2×2×2 k-mesh) to 27 s (32 atoms, 18 k-points) on 4 vCPUs (AMD EPYC), summing to 21 min.", "r²SCAN DFPT permittivity and Born charges with their ground state (4 atoms, 196 k-points, further k-points of its own for the field's response): 9 s on 4 vCPUs (AMD EPYC).", "phono3py and FourPhonon, phonon Boltzmann transport with three-phonon scattering and randomly sampled four-phonon processes, after a fit of force constants to given forces (4 atoms, 3,969 three-phonon q-points): 4.7 min on 16 vCPUs (AMD EPYC).", "Together these used 2.7 vCPU-hours."]}}